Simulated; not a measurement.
{"formula": "Hf2Zn", "space_group": "I4/mmm", "property": "vacancy", "of": {"defect": "Zn vacancy", "charge": 0}, "method": {"name": "r²SCAN supercell, relaxed in a fixed cell", "program": "dft", "known_error": "In 25 pure metals the vacancy's energy was 0.3 eV from the measured one on average and up to 1.1 eV off; no alloy or metallic compound was checked, and of magnetic compounds only two oxides, whose O vacancies were 0.3 and 0.9 eV too high."}, "notes": ["It is in a supercell of 54 atoms that repeats every 9.7 Å.", "Its cell was run without spin, so no moment was looked for.", "In the compound the chemical potential of Zn is at most its element's, and wherever it is lower, the vacancy costs less by as much.", "The values leave out spin–orbit coupling."], "caution": "Some of these results are doubtful; see the notes after them.", "values": {"formation_energy_with_its_atom_put_in_its_element_eV": 1.66, "the_same_with_no_atom_moved_eV": 1.77, "element_as": "hcp Zn (space group P6_3/mmc)", "change_of_net_moment_muB": null}, "structure": {"cell": {"a": 3.234, "c": 11.2}, "sites": [["Hf", "4e", 0, 0, 0.3416], ["Zn", "2a", 0, 0, 0]], "relaxed_in": "r²SCAN", "starting_structure": "a calculated one from the Materials Project"}, "ground_state": {"method": "r²SCAN", "program": "dft", "energy_above_hull_meV_per_atom": 0, "magnetic_order": "none"}, "notes_on_the_results": {"notes": ["The energy with no atom moved is rough, since it adds the gain by relaxing as found on the relaxation's coarser k-points.", "Relaxing moves the nearest atoms: 8 Hf by 0.05 Å inwards; 4 Zn by 0.06 Å outwards.", "The final run's finer k-points raised the vacancy's energy by 0.08 eV, which is included. A learned potential (PET-OMat) gave DFT its first guess, and found no other low minimum by pushing the atoms around this vacancy."]}, "run_times": {"this_property": ["The learned potential PET-OMat, relaxations of a supercell with a vacancy (53 atoms, 1 defect position): 29 s on 16 vCPUs (AMD EPYC).", "r²SCAN relaxation in a fixed cell, 2 runs (3×3×3 k-mesh): 29 s (53 atoms, 4 steps) and 32 s (54 atoms, 3 steps) on 16 vCPUs (AMD EPYC).", "r²SCAN single point, 2 runs (3 atoms): 8 s (486 k-points) and 15 s (2,700 k-points) on 4 vCPUs (AMD EPYC).", "r²SCAN single point, 2 runs (53 atoms): 27 s (3×3×3 k-mesh) and 74 s (150 k-points) on 16 vCPUs (AMD EPYC).", "Together these used 52 vCPU-minutes.", "Its runs, timed or not, include those on the perfect crystal, but not any shared ones behind its element's energy."]}}